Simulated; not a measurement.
{"formula": "Tl4Ta2S11", "space_group": "P-1", "property": "relaxed structure and ground state", "method": {"name": "vdW-DF-cx", "program": "VASP 6.6.1", "in_general": "The crystal is relaxed with density functional theory in VASP, a plane-wave PAW code, using vdW-DF-cx, a nonlocal van der Waals functional, with spin. DFT starts from a learned potential's guess (PET-MAD or PET-OMat) where that lies near the starting structure, and from the starting structure too where the guess goes far. A few collinear magnetic orders are tried wherever a moment survives, and the relaxation keeps the starting symmetry unless such an order lowers it. All this is at 0 K, for perfectly ordered crystals, without zero-point energy, spin–orbit coupling or a Hubbard U. VASP gives the energies, forces and stresses, and our own optimiser moves the atoms and the cell, with the stress corrected for the finite cutoff.", "caveats": ["Spin–orbit coupling, which is left out, may narrow this gap. In our tests on 202 insulators with thallium, pooled over methods from PBE and r²SCAN to hybrids and G₀W₀, it took 0.15 eV off the gap in the median, and up to 1.0."]}, "values": {"volume_Å3_per_atom": 25.01, "density_g_per_cm3": 5.98, "formation_energy_eV_per_atom": -0.592, "band_gap_eV": 1.33, "least_direct_gap_eV": 1.38, "magnetic_order": "none"}, "structure": {"cell": {"a": 7.673, "b": 8.806, "c": 13.177, "alpha": 73.22, "beta": 88.6, "gamma": 85.91}, "sites": [["Tl", "2i", 0.0065, 0.2792, 0.3838], ["Tl", "2i", 0.2501, 0.5879, 0.9182], ["Tl", "2i", 0.2816, 0.0255, 0.932], ["Tl", "2i", 0.4377, 0.2408, 0.5201], ["Ta", "2i", 0.165, 0.8894, 0.3109], ["Ta", "2i", 0.3824, 0.6324, 0.1986], ["S", "2i", 0.0318, 0.3209, 0.6163], ["S", "2i", 0.097, 0.9313, 0.7484], ["S", "2i", 0.1014, 0.5586, 0.1543], ["S", "2i", 0.1075, 0.8038, 0.1326], ["S", "2i", 0.1359, 0.1397, 0.1686], ["S", "2i", 0.2281, 0.9605, 0.4596], ["S", "2i", 0.2325, 0.5981, 0.3907], ["S", "2i", 0.3809, 0.5146, 0.6849], ["S", "2i", 0.457, 0.3457, 0.2563], ["S", "2i", 0.4699, 0.8692, 0.248], ["S", "2i", 0.481, 0.2957, 0.9652]], "relaxed_in": "vdW-DF-cx", "starting_structure": "a measured one from the Crystallography Open Database", "before_relaxation": {"space_group": "P-1", "cell": {"a": 7.837, "b": 8.902, "c": 13.176, "alpha": 72.69, "beta": 88.74, "gamma": 85.67}, "sites": [["Tl", "2i", 0.0016, 0.2809, 0.382], ["Tl", "2i", 0.249, 0.5836, 0.9148], ["Tl", "2i", 0.2805, 0.0342, 0.9317], ["Tl", "2i", 0.4362, 0.2377, 0.5264], ["Ta", "2i", 0.1626, 0.8912, 0.3095], ["Ta", "2i", 0.3792, 0.6347, 0.1955], ["S", "2i", 0.027, 0.3195, 0.6167], ["S", "2i", 0.0966, 0.9327, 0.7501], ["S", "2i", 0.104, 0.5601, 0.1519], ["S", "2i", 0.107, 0.8018, 0.13], ["S", "2i", 0.1286, 0.1423, 0.1677], ["S", "2i", 0.2274, 0.9607, 0.4554], ["S", "2i", 0.2299, 0.5995, 0.3903], ["S", "2i", 0.3858, 0.5087, 0.6865], ["S", "2i", 0.4588, 0.3504, 0.2578], ["S", "2i", 0.4595, 0.8722, 0.243], ["S", "2i", 0.4888, 0.2976, 0.967]]}}, "measured": ["Measured at an unlisted temperature: a = 7.837 Å, b = 8.902 Å, c = 13.176 Å, α = 72.69°, β = 88.74° and γ = 85.67° (Teske and Bensch, Zeitschrift für anorganische und allgemeine Chemie 627, 385, 2001; COD 1535383). The relaxed volume is 2.8% smaller. In the measured cell, the relaxed fractional coordinates put every atom within 0.11 Å of its measured place."], "notes_on_the_results": {"notes": ["Relaxed Tl₄Ta₂S₁₁: space group P-1, 34 atoms in the primitive cell, 25.01 Å³ per atom, 5.98 g/cm³", "Neighbours: Tl1 has 9 S at 3.04 to 3.51 Å and 1 Tl at 3.75 Å [2 more S at 3.81 to 3.83 Å]. Tl2 has 7 S at 2.94 to 3.43 Å [1 more S at 3.66 Å]. Tl3 has 6 S at 2.98 to 3.26 Å [1 more S at 3.67 Å]. Tl4 has 9 S at 2.98 to 3.68 Å, 1 Ta at 3.73 Å and 1 Tl at 3.75 Å [1 more S at 4.38 Å]. Ta1 and Ta2 have 7 S at 2.29 to 2.72 Å [distorted TaS₇ pentagonal bipyramid]. S1, S2, S3 and S8 have 1 S at 2.10 to 2.12 Å, 1 Ta at 2.43 to 2.46 Å (S–S–Ta 64 to 67°) and 3 Tl at 3.04 to 3.51 Å. S4 has 1 S at 2.10 Å, 2 Ta at 2.52 and 2.72 Å and 2 Tl at 3.13 and 3.26 Å. S5 has 1 S at 2.11 Å, 1 Ta at 2.45 Å (S–S–Ta 65°) and 1 Tl at 3.50 Å. S6 and S11 have 1 Ta at 2.29 to 2.31 Å and 4 Tl at 2.94 to 3.33 Å. S7 has 1 S at 2.10 Å, 2 Ta at 2.50 and 2.70 Å and 3 Tl (1 at 3.38, 1 at 3.41 and 1 at 3.43 Å). S9 has 1 S at 2.12 Å, 1 Ta at 2.45 Å (S–S–Ta 64°) and 2 Tl at 3.14 and 3.33 Å. S10 has 2 Ta at 2.47 and 2.50 Å (85° apart) and 2 Tl at 2.98 and 3.01 Å. The shortest Ta–Ta distance is 3.37 Å.", "Formation energy: −0.592 eV per atom, from hcp Tl (space group P6_3/mmc), bcc Ta (space group Im-3m) and orthorhombic S₈ (space group Fddd).", "Magnetism: no moments survive from a start with parallel spins.", "Band gap (vdW-DF-cx): 1.33 eV, indirect, from a point near k = (−0.15, 0.23, 0.03) to a point near k = (−0.23, 0.44, 0.51). At their nearest, the two edges' k-points lie 0.25 Å⁻¹ apart. The least direct gap is 1.38 eV, at a point near k = (−0.22, 0.4, 0.41). Spin–orbit coupling, which is left out, may narrow this gap. In our tests on 202 insulators with thallium, pooled over methods from PBE and r²SCAN to hybrids and G₀W₀, it took 0.15 eV off the gap in the median, and up to 1.0. Here k is in the reciprocal axes of the conventional cell."]}, "run_times": {"this_calculation": ["The learned potential PET-MAD, first guess at the structure, which DFT may not use (34 atoms): 15 s on 4 vCPUs (Intel Xeon).", "VASP, vdW-DF-cx single point (34 atoms, 8 k-points, spin-polarised, light settings): 12 min on 32 vCPUs (AMD EPYC).", "The learned potential PET-OMat, finite-difference Hessian to precondition DFT's relaxation, 2 runs (34 atoms): 17 to 19 s each on 4 vCPUs (Intel Xeon).", "VASP, vdW-DF-cx relaxation, 2 runs (34 atoms): 17 min (24 k-points, 3 steps) and 27 min (8 k-points, 8 steps) on 32 vCPUs (Intel Xeon).", "VASP, vdW-DF-cx single point with band energies (34 atoms, 18 k-points, bands at 204 k-points): 32 min on 32 vCPUs (AMD EPYC).", "Together these used 47 vCPU-hours."]}}